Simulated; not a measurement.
{"series": "H that takes the H off one passivated site (at H171, a dangling bond on Si, backed by two C and one O) in a stack of SiO₂ on 3C-SiC(001), by that H", "what_changes": "that H", "about": "These values are gathered from the members' own records, and the series may have further members that aren't given here. A pair of members is compared in the methods that have both. The methods disagree on it if two put it in opposite orders, each by more than any stated margin, and it's otherwise too close to tell if one is within that margin. Signs are counted likewise. A percentage is null where the mean size is within the margin. Agreement between methods doesn't show that they're right.", "quantities": [{"quantity": "the barrier from the start, in eV", "methods_and_checks": ["Plane-wave PAW DFT, with waves that fade out about a cutoff of 510 eV and end at 561, the one k-point (¼, ¼, ¼) and 0.01 eV of Gaussian smearing. A learned potential proposed each route, and r²SCAN and HSE06 each relaxed its ends and its elastic band, unless a member's note says otherwise. The other hybrids are single points on HSE06's path, and the other functionals on r²SCAN's. Each member has its own lowest route, so the partner atoms can differ, as well as what the series changes. A route has a start and an end. Each is this route's own local minimum, with the reactants or the products side by side, and their lowest form can lie well under it. A site alone was relaxed once from the clean stack's structure, with no search for lower forms. Against 10 measured activation energies of H₂'s reaction with dangling bonds and of the H's loss, with zero-point terms, HSE06 was 0.35 eV off on average (16% of their size). That missed our marks, but beat predicting no change between like cases. The others' mean misses were: HISS 0.36 eV (17%), r²SCAN 0.39 eV (18%). At the Si and Ge of a channel, its barriers counted from H₂ in the gas were on average 0.33 eV too low (21%), and its energies to free an H atom 0.48 eV too high (18%). Some of the measured barriers count from H₂ dissolved in the oxide, which could move that first error by 0.1 eV (6%) either way. Those are all in Si, SiGe, SiC or SiO₂, and no other material's, passivant's or step's energy was checked. For SiO₂ on 3C-SiC(001), the HSE06 barrier for electrons from the valence edge of 3C-SiC into amorphous SiO₂, as a mean over its interfaces, is 0.64 eV (11%) under one laboratory's measurement."], "members": [{"member": "H in a bond of the channel, with the charge +1", "note": "The step is Si–H + H in a bond of the channel → bare Si + H₂, in a cell of charge +1. In HSE06 and r²SCAN H272 starts on C148 alone, and not midway in a bond. In HSE06 the program warned that an end may lie above its minimum, which would make the barrier from it too low. In HSE06 the path passes a well of at least 0.60 eV, so it is more than one step, and only one of its tops was climbed. In r²SCAN the path passes a well of at least 0.40 eV, so it is more than one step, and only one of its tops was climbed.", "HSE06": 1.49, "HISS": 1.73, "r²SCAN": 1.41}, {"member": "a proton on an anion", "note": "The step is Si–H + H on an anion → bare Si + H₂, in a cell of charge +1. In HSE06 and r²SCAN the top still has the end's bonds unstretched. They change between other images, where a top of their own wasn't climbed, and could be higher.", "HSE06": 1.29, "HISS": 1.38, "r²SCAN": 1.14}], "agreement": {"margin": 0.05, "all methods": {"on_each_member's_sign": {"agree": 2, "disagree": 0}, "on_each_pair's_order": {"agree": 1, "disagree": 0}}, "HISS against HSE06": {"on_each_member's_sign": {"agree": 2, "disagree": 0}, "on_each_pair's_order": {"agree": 1, "disagree": 0}, "mean_difference": 0.165, "mean_absolute_difference_as_percent_of_the_mean_size": 11.9, "mean_absolute_difference_in_changes_between_members_as_percent_of_their_mean_size": 75.0}, "r²SCAN against HSE06": {"on_each_member's_sign": {"agree": 2, "disagree": 0}, "on_each_pair's_order": {"agree": 1, "disagree": 0}, "mean_difference": -0.115, "mean_absolute_difference_as_percent_of_the_mean_size": 8.3, "mean_absolute_difference_in_changes_between_members_as_percent_of_their_mean_size": 35.0}}}, {"quantity": "the reverse barrier, in eV", "methods_and_checks": ["Plane-wave PAW DFT, with waves that fade out about a cutoff of 510 eV and end at 561, the one k-point (¼, ¼, ¼) and 0.01 eV of Gaussian smearing. A learned potential proposed each route, and r²SCAN and HSE06 each relaxed its ends and its elastic band, unless a member's note says otherwise. The other hybrids are single points on HSE06's path, and the other functionals on r²SCAN's. Each member has its own lowest route, so the partner atoms can differ, as well as what the series changes. A route has a start and an end. Each is this route's own local minimum, with the reactants or the products side by side, and their lowest form can lie well under it. A site alone was relaxed once from the clean stack's structure, with no search for lower forms. Against 10 measured activation energies of H₂'s reaction with dangling bonds and of the H's loss, with zero-point terms, HSE06 was 0.35 eV off on average (16% of their size). That missed our marks, but beat predicting no change between like cases. The others' mean misses were: HISS 0.36 eV (17%), r²SCAN 0.39 eV (18%). At the Si and Ge of a channel, its barriers counted from H₂ in the gas were on average 0.33 eV too low (21%), and its energies to free an H atom 0.48 eV too high (18%). Some of the measured barriers count from H₂ dissolved in the oxide, which could move that first error by 0.1 eV (6%) either way. Those are all in Si, SiGe, SiC or SiO₂, and no other material's, passivant's or step's energy was checked. For SiO₂ on 3C-SiC(001), the HSE06 barrier for electrons from the valence edge of 3C-SiC into amorphous SiO₂, as a mean over its interfaces, is 0.64 eV (11%) under one laboratory's measurement."], "members": [{"member": "H in a bond of the channel, with the charge +1", "note": "The step is Si–H + H in a bond of the channel → bare Si + H₂, in a cell of charge +1. In HSE06 and r²SCAN H272 starts on C148 alone, and not midway in a bond. In HSE06 the program warned that an end may lie above its minimum, which would make the barrier from it too low. In HSE06 the path passes a well of at least 0.60 eV, so it is more than one step, and only one of its tops was climbed. In r²SCAN the path passes a well of at least 0.40 eV, so it is more than one step, and only one of its tops was climbed.", "HSE06": 1.29, "HISS": 1.33, "r²SCAN": 1.35}, {"member": "a proton on an anion", "note": "The step is Si–H + H on an anion → bare Si + H₂, in a cell of charge +1. In HSE06 and r²SCAN the top still has the end's bonds unstretched. They change between other images, where a top of their own wasn't climbed, and could be higher.", "HSE06": 1.05, "HISS": 1.0, "r²SCAN": 1.08}], "agreement": {"margin": 0.05, "all methods": {"on_each_member's_sign": {"agree": 2, "disagree": 0}, "on_each_pair's_order": {"agree": 1, "disagree": 0}}, "HISS against HSE06": {"on_each_member's_sign": {"agree": 2, "disagree": 0}, "on_each_pair's_order": {"agree": 1, "disagree": 0}, "mean_difference": -0.005, "mean_absolute_difference_as_percent_of_the_mean_size": 3.8, "mean_absolute_difference_in_changes_between_members_as_percent_of_their_mean_size": 37.5}, "r²SCAN against HSE06": {"on_each_member's_sign": {"agree": 2, "disagree": 0}, "on_each_pair's_order": {"agree": 1, "disagree": 0}, "mean_difference": 0.045, "mean_absolute_difference_as_percent_of_the_mean_size": 3.8, "mean_absolute_difference_in_changes_between_members_as_percent_of_their_mean_size": 12.5}}}, {"quantity": "the reaction energy, in eV", "methods_and_checks": ["Plane-wave PAW DFT, with waves that fade out about a cutoff of 510 eV and end at 561, the one k-point (¼, ¼, ¼) and 0.01 eV of Gaussian smearing. A learned potential proposed each route, and r²SCAN and HSE06 each relaxed its ends and its elastic band, unless a member's note says otherwise. The other hybrids are single points on HSE06's path, and the other functionals on r²SCAN's. Each member has its own lowest route, so the partner atoms can differ, as well as what the series changes. A route has a start and an end. Each is this route's own local minimum, with the reactants or the products side by side, and their lowest form can lie well under it. A site alone was relaxed once from the clean stack's structure, with no search for lower forms. Against 10 measured activation energies of H₂'s reaction with dangling bonds and of the H's loss, with zero-point terms, HSE06 was 0.35 eV off on average (16% of their size). That missed our marks, but beat predicting no change between like cases. The others' mean misses were: HISS 0.36 eV (17%), r²SCAN 0.39 eV (18%). At the Si and Ge of a channel, its barriers counted from H₂ in the gas were on average 0.33 eV too low (21%), and its energies to free an H atom 0.48 eV too high (18%). Some of the measured barriers count from H₂ dissolved in the oxide, which could move that first error by 0.1 eV (6%) either way. Those are all in Si, SiGe, SiC or SiO₂, and no other material's, passivant's or step's energy was checked. For SiO₂ on 3C-SiC(001), the HSE06 barrier for electrons from the valence edge of 3C-SiC into amorphous SiO₂, as a mean over its interfaces, is 0.64 eV (11%) under one laboratory's measurement."], "members": [{"member": "H in a bond of the channel, with the charge +1", "note": "The step is Si–H + H in a bond of the channel → bare Si + H₂, in a cell of charge +1. In HSE06 and r²SCAN H272 starts on C148 alone, and not midway in a bond. In HSE06 the program warned that an end may lie above its minimum, which would make the barrier from it too low. In HSE06 the path passes a well of at least 0.60 eV, so it is more than one step, and only one of its tops was climbed. In r²SCAN the path passes a well of at least 0.40 eV, so it is more than one step, and only one of its tops was climbed.", "HSE06": 0.2, "HISS": 0.4, "r²SCAN": 0.05}, {"member": "a proton on an anion", "note": "The step is Si–H + H on an anion → bare Si + H₂, in a cell of charge +1. In HSE06 and r²SCAN the top still has the end's bonds unstretched. They change between other images, where a top of their own wasn't climbed, and could be higher.", "HSE06": 0.24, "HISS": 0.38, "r²SCAN": 0.06}], "agreement": {"margin": 0.05, "all methods": {"on_each_member's_sign": {"agree": 1, "disagree": 0, "too_close_to_tell": 1}, "on_each_pair's_order": {"agree": 0, "disagree": 0, "too_close_to_tell": 1}}, "HISS against HSE06": {"on_each_member's_sign": {"agree": 2, "disagree": 0}, "on_each_pair's_order": {"agree": 0, "disagree": 0, "too_close_to_tell": 1}, "mean_difference": 0.17, "mean_absolute_difference_as_percent_of_the_mean_size": 77.3, "mean_absolute_difference_in_changes_between_members_as_percent_of_their_mean_size": null}, "r²SCAN against HSE06": {"on_each_member's_sign": {"agree": 1, "disagree": 0, "too_close_to_tell": 1}, "on_each_pair's_order": {"agree": 0, "disagree": 0, "too_close_to_tell": 1}, "mean_difference": -0.165, "mean_absolute_difference_as_percent_of_the_mean_size": 75.0, "mean_absolute_difference_in_changes_between_members_as_percent_of_their_mean_size": null}}}]}